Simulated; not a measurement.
{"series": "Dopants on 6.25% of the Ga sites of GaP (1.5×10²¹ cm⁻³)", "what_changes": "the dopant", "about": "These values are gathered from the members' own records, and the series may have further members that aren't given here. A pair of members is compared in the methods that have both. The methods disagree on it if two put it in opposite orders, each by more than any stated margin, and it's otherwise too close to tell if one is within that margin. Signs are counted likewise. A percentage is null where the mean size is within the margin. Agreement between methods doesn't show that they're right.", "quantities": [{"quantity": "free electrons for each dopant, with holes negative", "methods_and_checks": ["Plane-wave PAW calculations in VASP 6.6.1 (our patched build) of ordered supercells with the undoped lattice, on r²SCAN's structures (with rVV10 in a layered host), with no spin–orbit coupling. Our own script unfolds their bands onto the host's."], "agreement": {"margin": 0.15, "all methods": {"on_each_pair's_order": {"agree": 14, "disagree": 0, "too_close_to_tell": 7}}, "HSE06 against r²SCAN": {"on_each_pair's_order": {"agree": 14, "disagree": 0, "too_close_to_tell": 7}, "mean_difference": 0.0, "mean_absolute_difference_as_percent_of_the_mean_size": 0.0}, "TASK against r²SCAN": {"on_each_pair's_order": {"agree": 14, "disagree": 0, "too_close_to_tell": 7}, "mean_difference": 0.0, "mean_absolute_difference_as_percent_of_the_mean_size": 0.0}, "LAK against r²SCAN": {"on_each_pair's_order": {"agree": 14, "disagree": 0, "too_close_to_tell": 7}, "mean_difference": 0.0, "mean_absolute_difference_as_percent_of_the_mean_size": 0.0}}}, {"quantity": "the change in the gap between the host's band edges, at the undoped lattice, in eV", "methods_and_checks": ["Plane-wave PAW calculations in VASP 6.6.1 (our patched build) of ordered supercells with the undoped lattice, on r²SCAN's structures (with rVV10 in a layered host), with no spin–orbit coupling. Our own script unfolds their bands onto the host's. None of these functionals has the carriers' dynamical screening, which narrows a real doped crystal's gap, and only the hybrid has part of their exchange. The gap's narrowing by carriers missed our check: for Si in β-Ga₂O₃ and Zn in GaAs, HSE06 gave only about 12% of that inferred from measurements, and the meta-GGAs about 5%. For 11 isovalent dopants in tetrahedral hosts and In₂O₃, HSE06's change of gap, with the lattice free, always had the measured sign, and a median error of 0.02 eV, or 18% (15 to 34% in the meta-GGAs). It missed our check on the differences between one host's dopants. The array's shape matters. For 147 dopants in two shapes of cell, scaled to one concentration, r²SCAN's change of gap differed by a median of 0.012 eV (28% of it), and for one in ten by over 0.04 eV, or more than its own size. The edges are the host's own, at Γ and at 0.86 of the way from Γ to X, and each is the mean of any states that the dopant splits, at one k-point of the cell. Its own states, a split-off one or another valley may lie further into the gap."], "agreement": {"margin": 0.01, "all methods": {"on_each_pair's_order": {"agree": 12, "disagree": 1, "too_close_to_tell": 2}}, "TASK against r²SCAN": {"on_each_pair's_order": {"agree": 12, "disagree": 0, "too_close_to_tell": 3}, "mean_difference": -0.0248, "mean_absolute_difference_as_percent_of_the_mean_size": 67.4}, "HSE06 against r²SCAN": {"on_each_pair's_order": {"agree": 12, "disagree": 0, "too_close_to_tell": 3}, "mean_difference": -0.0315, "mean_absolute_difference_as_percent_of_the_mean_size": 84.4}, "LAK against r²SCAN": {"on_each_pair's_order": {"agree": 13, "disagree": 0, "too_close_to_tell": 2}, "mean_difference": -0.003, "mean_absolute_difference_as_percent_of_the_mean_size": 14.3}}}, {"quantity": "the change in the gap once the lattice is free, in eV", "methods_and_checks": ["Plane-wave PAW calculations in VASP 6.6.1 (our patched build) of ordered supercells with the undoped lattice, on r²SCAN's structures (with rVV10 in a layered host), with no spin–orbit coupling. Our own script unfolds their bands onto the host's. None of these functionals has the carriers' dynamical screening, which narrows a real doped crystal's gap, and only the hybrid has part of their exchange. The gap's narrowing by carriers missed our check: for Si in β-Ga₂O₃ and Zn in GaAs, HSE06 gave only about 12% of that inferred from measurements, and the meta-GGAs about 5%. For 11 isovalent dopants in tetrahedral hosts and In₂O₃, HSE06's change of gap, with the lattice free, always had the measured sign, and a median error of 0.02 eV, or 18% (15 to 34% in the meta-GGAs). It missed our check on the differences between one host's dopants. The array's shape matters. For 147 dopants in two shapes of cell, scaled to one concentration, r²SCAN's change of gap differed by a median of 0.012 eV (28% of it), and for one in ten by over 0.04 eV, or more than its own size. The edges are the host's own, at Γ and at 0.86 of the way from Γ to X, and each is the mean of any states that the dopant splits, at one k-point of the cell. Its own states, a split-off one or another valley may lie further into the gap. To that is added the undoped host's change of gap, in r²SCAN, under the strain that would free the doped cell."], "agreement": {"margin": 0.01, "all methods": {"on_each_pair's_order": {"agree": 9, "disagree": 2, "too_close_to_tell": 4}}, "TASK against r²SCAN": {"on_each_pair's_order": {"agree": 12, "disagree": 1, "too_close_to_tell": 2}, "mean_difference": -0.0248, "mean_absolute_difference_as_percent_of_the_mean_size": 68.9}, "HSE06 against r²SCAN": {"on_each_pair's_order": {"agree": 12, "disagree": 0, "too_close_to_tell": 3}, "mean_difference": -0.0317, "mean_absolute_difference_as_percent_of_the_mean_size": 86.8}, "LAK against r²SCAN": {"on_each_pair's_order": {"agree": 11, "disagree": 0, "too_close_to_tell": 4}, "mean_difference": -0.00333, "mean_absolute_difference_as_percent_of_the_mean_size": 15.5}}}, {"quantity": "the Fermi level's depth into the valence band, in eV", "methods_and_checks": ["Plane-wave PAW calculations in VASP 6.6.1 (our patched build) of ordered supercells with the undoped lattice, on r²SCAN's structures (with rVV10 in a layered host), with no spin–orbit coupling. Our own script unfolds their bands onto the host's. The rise of the absorption edge, or of the Fermi level over the valence edge, missed our check: for 10 donors in oxides and GaN, HSE06's was always above the measured one, by a median of 0.24 eV, or 82%, and the meta-GGAs' by 0.23 to 0.29 eV. It had the right order in 39 of the 41 pairs of one lab's samples that differ by over 0.05 eV. Between two shapes of cell, for 120 donors and acceptors in r²SCAN, the dopant's effect on the Fermi level differed by a median of 0.006 eV (2% of its depth), and for one in ten by over 0.04 eV (9%). Its effect on the mass differed by under 4% of the mass for nine in ten."], "agreement": {"margin": 0.03, "all methods": {"on_each_pair's_order": {"agree": 2, "disagree": 0, "too_close_to_tell": 4}}, "r²SCAN against HSE06": {"on_each_pair's_order": {"agree": 2, "disagree": 0, "too_close_to_tell": 4}, "mean_difference": -0.0108, "mean_absolute_difference_as_percent_of_the_mean_size": 3.4}, "TASK against HSE06": {"on_each_pair's_order": {"agree": 2, "disagree": 0, "too_close_to_tell": 4}, "mean_difference": 0.0065, "mean_absolute_difference_as_percent_of_the_mean_size": 2.1}, "LAK against HSE06": {"on_each_pair's_order": {"agree": 2, "disagree": 0, "too_close_to_tell": 4}, "mean_difference": -0.024, "mean_absolute_difference_as_percent_of_the_mean_size": 7.6}}}, {"quantity": "the holes' optical mass, in free electron masses", "methods_and_checks": ["Plane-wave PAW calculations in VASP 6.6.1 (our patched build) of ordered supercells with the undoped lattice, on r²SCAN's structures (with rVV10 in a layered host), with no spin–orbit coupling. Our own script unfolds their bands onto the host's. The masses missed our check against measured plasma energies: for 10 pairs of host and dopant, HSE06's median error was 32%, and the meta-GGAs' 19 to 34%. In HSE06, Mo in In₂O₃ got no mass, and counts as a miss. P in Ge was within 1%, Sn in In₂O₃ about 10% too light, C in GaAs 45% too heavy, and Nb in SrTiO₃ 65% too light. Two labs' masses for Al in ZnO themselves differ by a factor of 1.8. Between two shapes of cell, for 120 donors and acceptors in r²SCAN, the dopant's effect on the Fermi level differed by a median of 0.006 eV (2% of its depth), and for one in ten by over 0.04 eV (9%). Its effect on the mass differed by under 4% of the mass for nine in ten."], "agreement": {"margin": 0.04, "all methods": {"on_each_pair's_order": {"agree": 0, "disagree": 0, "too_close_to_tell": 6}}, "r²SCAN against HSE06": {"on_each_pair's_order": {"agree": 0, "disagree": 0, "too_close_to_tell": 6}, "mean_difference": 0.015, "mean_absolute_difference_as_percent_of_the_mean_size": 3.1}, "TASK against HSE06": {"on_each_pair's_order": {"agree": 0, "disagree": 0, "too_close_to_tell": 6}, "mean_difference": -0.00625, "mean_absolute_difference_as_percent_of_the_mean_size": 1.3}, "LAK against HSE06": {"on_each_pair's_order": {"agree": 0, "disagree": 0, "too_close_to_tell": 6}, "mean_difference": 0.044, "mean_absolute_difference_as_percent_of_the_mean_size": 9.1}}}, {"quantity": "the holes' optical mass over that of the undoped host's rigid bands with as many, less one, in %", "methods_and_checks": ["Plane-wave PAW calculations in VASP 6.6.1 (our patched build) of ordered supercells with the undoped lattice, on r²SCAN's structures (with rVV10 in a layered host), with no spin–orbit coupling. Our own script unfolds their bands onto the host's. Between two shapes of cell, for 120 donors and acceptors in r²SCAN, the dopant's effect on the Fermi level differed by a median of 0.006 eV (2% of its depth), and for one in ten by over 0.04 eV (9%). Its effect on the mass differed by under 4% of the mass for nine in ten."], "agreement": {"margin": 8.0, "all methods": {"on_each_pair's_order": {"agree": 0, "disagree": 0, "too_close_to_tell": 6}}, "r²SCAN against HSE06": {"on_each_pair's_order": {"agree": 0, "disagree": 0, "too_close_to_tell": 6}, "mean_difference": 1.5, "mean_absolute_difference_as_percent_of_the_mean_size": null}, "TASK against HSE06": {"on_each_pair's_order": {"agree": 0, "disagree": 0, "too_close_to_tell": 6}, "mean_difference": 2.0, "mean_absolute_difference_as_percent_of_the_mean_size": null}, "LAK against HSE06": {"on_each_pair's_order": {"agree": 0, "disagree": 0, "too_close_to_tell": 6}, "mean_difference": 1.75, "mean_absolute_difference_as_percent_of_the_mean_size": null}}}, {"quantity": "the lattice's mean linear strain over the dopants' density, in Å³", "methods_and_checks": [{"for": ["Be", "C", "Mg", "Zn", "Cd"], "about": "r²SCAN in VASP 6.6.1 (our patched build): the stress of an ordered supercell, relaxed at the undoped lattice, over the host's stiffness. Against measured lattices, for 17 dopants in Si, Ge, diamond, GaAs, GaSb and two oxides, the median error in the strain over the dopants' density was 0.25 Å³, or 9%, with every sign right, which passed our check. In those oxides, Nb's in SrTiO₃ was 1% too large, and Sn's in In₂O₃ 37% too small. It has no layered host."}, {"for": ["Si", "Ge", "Sn"], "about": "r²SCAN in VASP 6.6.1 (our patched build): the stress of an ordered supercell, relaxed at the undoped lattice, over the host's stiffness. Against measured lattices, for 17 dopants in Si, Ge, diamond, GaAs, GaSb and two oxides, the median error in the strain over the dopants' density was 0.25 Å³, or 9%, with every sign right, which passed our check. In those oxides, Nb's in SrTiO₃ was 1% too large, and Sn's in In₂O₃ 37% too small. It has no layered host. "}]}, {"quantity": "the scattering potential for holes, in eV Å³", "methods_and_checks": ["Plane-wave PAW calculations in VASP 6.6.1 (our patched build) of ordered supercells with the undoped lattice, on r²SCAN's structures (with rVV10 in a layered host), with no spin–orbit coupling. Our own script unfolds their bands onto the host's. The array folds host states near the valence edge onto each other, and the dopant's self-consistent potential mixes them. The scattering potential is the root-mean-square matrix element between those that first become nearly level, about 0.29 eV from the edge and 0.81 Å⁻¹ apart, times the cell's volume. Where a second band is nearly level at the same wavevector, the mean includes the element with it too, which may be zero by symmetry. In the Born approximation the rate of scattering between them goes as its square. It isn't a mobility, and says nothing of scattering between other states. It's left out where the dopant mixes them strongly with further levels. It hasn't been checked against measurements."], "agreement": {"margin": 10.0, "all methods": {"on_each_pair's_order": {"agree": 5, "disagree": 0, "too_close_to_tell": 1}}, "r²SCAN against HSE06": {"on_each_pair's_order": {"agree": 5, "disagree": 0, "too_close_to_tell": 1}, "mean_difference": -0.5, "mean_absolute_difference_as_percent_of_the_mean_size": 1.8}, "TASK against HSE06": {"on_each_pair's_order": {"agree": 5, "disagree": 0, "too_close_to_tell": 1}, "mean_difference": 4.0, "mean_absolute_difference_as_percent_of_the_mean_size": 7.0}, "LAK against HSE06": {"on_each_pair's_order": {"agree": 5, "disagree": 0, "too_close_to_tell": 1}, "mean_difference": 3.25, "mean_absolute_difference_as_percent_of_the_mean_size": 5.7}}}, {"quantity": "the Fermi level's depth into the conduction band, in eV", "methods_and_checks": ["Plane-wave PAW calculations in VASP 6.6.1 (our patched build) of ordered supercells with the undoped lattice, on r²SCAN's structures (with rVV10 in a layered host), with no spin–orbit coupling. Our own script unfolds their bands onto the host's. The rise of the absorption edge, or of the Fermi level over the valence edge, missed our check: for 10 donors in oxides and GaN, HSE06's was always above the measured one, by a median of 0.24 eV, or 82%, and the meta-GGAs' by 0.23 to 0.29 eV. It had the right order in 39 of the 41 pairs of one lab's samples that differ by over 0.05 eV. Between two shapes of cell, for 120 donors and acceptors in r²SCAN, the dopant's effect on the Fermi level differed by a median of 0.006 eV (2% of its depth), and for one in ten by over 0.04 eV (9%). Its effect on the mass differed by under 4% of the mass for nine in ten."], "agreement": {"margin": 0.03, "all methods": {"on_each_pair's_order": {"agree": 0, "disagree": 0, "too_close_to_tell": 1}}, "HSE06 against r²SCAN": {"on_each_pair's_order": {"agree": 0, "disagree": 0, "too_close_to_tell": 1}, "mean_difference": 0.0335, "mean_absolute_difference_as_percent_of_the_mean_size": 11.5}, "TASK against r²SCAN": {"on_each_pair's_order": {"agree": 0, "disagree": 0, "too_close_to_tell": 1}, "mean_difference": 0.0005, "mean_absolute_difference_as_percent_of_the_mean_size": 2.9}, "LAK against r²SCAN": {"on_each_pair's_order": {"agree": 0, "disagree": 0, "too_close_to_tell": 1}, "mean_difference": -0.012, "mean_absolute_difference_as_percent_of_the_mean_size": 4.1}}}, {"quantity": "the electrons' optical mass, in free electron masses", "methods_and_checks": ["Plane-wave PAW calculations in VASP 6.6.1 (our patched build) of ordered supercells with the undoped lattice, on r²SCAN's structures (with rVV10 in a layered host), with no spin–orbit coupling. Our own script unfolds their bands onto the host's. The masses missed our check against measured plasma energies: for 10 pairs of host and dopant, HSE06's median error was 32%, and the meta-GGAs' 19 to 34%. In HSE06, Mo in In₂O₃ got no mass, and counts as a miss. P in Ge was within 1%, Sn in In₂O₃ about 10% too light, C in GaAs 45% too heavy, and Nb in SrTiO₃ 65% too light. Two labs' masses for Al in ZnO themselves differ by a factor of 1.8. Between two shapes of cell, for 120 donors and acceptors in r²SCAN, the dopant's effect on the Fermi level differed by a median of 0.006 eV (2% of its depth), and for one in ten by over 0.04 eV (9%). Its effect on the mass differed by under 4% of the mass for nine in ten."], "agreement": {"margin": 0.03, "all methods": {"on_each_pair's_order": {"agree": 0, "disagree": 0, "too_close_to_tell": 1}}, "HSE06 against r²SCAN": {"on_each_pair's_order": {"agree": 0, "disagree": 0, "too_close_to_tell": 1}, "mean_difference": 0.0045, "mean_absolute_difference_as_percent_of_the_mean_size": 1.1}, "TASK against r²SCAN": {"on_each_pair's_order": {"agree": 0, "disagree": 0, "too_close_to_tell": 1}, "mean_difference": -0.002, "mean_absolute_difference_as_percent_of_the_mean_size": 1.0}, "LAK against r²SCAN": {"on_each_pair's_order": {"agree": 0, "disagree": 0, "too_close_to_tell": 1}, "mean_difference": 0.033, "mean_absolute_difference_as_percent_of_the_mean_size": 8.1}}}, {"quantity": "the electrons' optical mass over that of the undoped host's rigid bands with as many, less one, in %", "methods_and_checks": ["Plane-wave PAW calculations in VASP 6.6.1 (our patched build) of ordered supercells with the undoped lattice, on r²SCAN's structures (with rVV10 in a layered host), with no spin–orbit coupling. Our own script unfolds their bands onto the host's. Between two shapes of cell, for 120 donors and acceptors in r²SCAN, the dopant's effect on the Fermi level differed by a median of 0.006 eV (2% of its depth), and for one in ten by over 0.04 eV (9%). Its effect on the mass differed by under 4% of the mass for nine in ten."], "agreement": {"margin": 8.0, "all methods": {"on_each_pair's_order": {"agree": 0, "disagree": 0, "too_close_to_tell": 1}}, "HSE06 against r²SCAN": {"on_each_pair's_order": {"agree": 0, "disagree": 0, "too_close_to_tell": 1}, "mean_difference": -1.0, "mean_absolute_difference_as_percent_of_the_mean_size": null}, "TASK against r²SCAN": {"on_each_pair's_order": {"agree": 0, "disagree": 0, "too_close_to_tell": 1}, "mean_difference": 1.0, "mean_absolute_difference_as_percent_of_the_mean_size": null}, "LAK against r²SCAN": {"on_each_pair's_order": {"agree": 0, "disagree": 0, "too_close_to_tell": 1}, "mean_difference": 1.0, "mean_absolute_difference_as_percent_of_the_mean_size": null}}}]}